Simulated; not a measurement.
{"guest": "I", "face": "CoSi(100)", "about": "I in place of Co, from the face inwards. That bears on whether it gathers at the face of a growing film of CoSi, or is buried in it. The face was cut from the crystal with a = 4.42 Å, with Co and Si outermost. In r²SCAN+rVV10 a thinner clean slab has a lower magnetic state, which isn't used.", "method": "Plane-wave PAW DFT in VASP 6.6.1, with its usual datasets at 450 eV. rev-vdW-DF2 made the structures, from the proposals of the learned potential PET-MAD. RPBE, BEEF-vdW and r²SCAN+rVV10 are single points on those, with all lengths scaled to each one's own lattice. The face is an ideal one, in a small cell with no other defect, and energies are electronic unless they say otherwise. The slab is Co40Si40, 9.7 Å thick with its lowest 24 atoms held, in a cell of 0.78 nm² by 23.3 Å. Its k-mesh is 3×3 for structures and 4×4 shifted for energies, which are extrapolated from a Gaussian smearing of 0.2 eV, and have a dipole correction. The slab's runs have no spin, and each state was tested for a magnet from one start in rev-vdW-DF2. Against rev-vdW-DF2's, lengths are +0.9% in RPBE, +0.3% in BEEF-vdW, -0.9% in r²SCAN+rVV10. The guest is counted from HI less ½ H2, in the gas, and the atom that it replaces from ferromagnetic solid Co, which needn't be in equilibrium with this compound.", "search": "One Co atom was replaced in each of 4 of its planes. At each site, PET-MAD relaxed 32 starts up to 1.5 Å off the site, and DFT the lowest one or two that stayed within 2.4 Å of it and left the other atoms on theirs. Any structure in which whole planes of the film had slid was set aside, even if lower, since these values are for the unfaulted film. The guest may be lower between the atoms, on top of the face, or where a neighbour has filled the site, none of which is sought here, and nor is any barrier.", "known_errors": ["Our check against measurements, mostly quoted ones, had only lone atoms in pure metals, with no halogen and only two on a lattice site. It added the interstitials' zero-point energies. For the deepest H's energy against the enthalpy of solution in the bulk, in 14 cases (H), rev-vdW-DF2 was off by a mean 0.11 eV (24% of their mean size), and by 21% in the changes between them, which met our mark. The first figure is 42% in RPBE, 52% in BEEF-vdW and 23% in r²SCAN+rVV10. For the face's state against the deepest, beside the enthalpy of segregation, in 15 cases (C, S, Si and H), rev-vdW-DF2 was off by a mean 0.29 eV (23% of their mean size), and by 56% in the changes between them, which missed our mark. The first figure is 25% in RPBE, 25% in BEEF-vdW and 30% in r²SCAN+rVV10. Those on a lattice site were off by 0.70 eV (50%) and 0.75 eV (79%), against measurements that we had marked beforehand as weak.", "In random samples, the differences between a case's states and tops moved by a mean 0.01 eV (1% of their mean size) and at most 0.10 eV, in 174 cases, with two more k-points each way in rev-vdW-DF2. Lone atoms' formation energies then moved by a mean 0.01 eV (1% of their mean size) and at most 0.14 eV, in 171 cases. The Bader charges' grid wasn't tested.", "Our DFT code, a second code with its own datasets, differed on the energies between states and tops by a mean 0.02 eV (1% of their mean size) and at most 0.14 eV, in 122 cases, and in r²SCAN+rVV10 by a mean 0.02 eV (1% of their mean size) and at most 0.15 eV, in 122 cases. It didn't repeat the formation energies.", "On lattice sites, a larger slab moved those differences in rev-vdW-DF2 by a mean 0.11 eV (13% of their mean size) and at most 0.53 eV, in 18 cases, and the formation energies by a mean 0.09 eV (5% of their mean size) and at most 0.59 eV, in 20 cases.", "Between the atoms, a larger slab moved those differences in rev-vdW-DF2 by a mean 0.08 eV (4% of their mean size) and at most 0.37 eV, in 9 cases, and the formation energies by a mean 0.05 eV (4% of their mean size) and at most 0.20 eV, in 9 cases.", "With three times the starts, on the same potential, 1 of 119 states and 1 of 15 tops were new or over 0.05 eV lower."], "sites": [{"site_under_the_outermost_atoms_Å": 0.1, "the_guest_lies": "beside or over the vacancy, rather than in it", "formation_energy_eV": {"rev-vdW-DF2": -0.38, "RPBE": 0.24, "BEEF-vdW": -0.13, "r²SCAN+rVV10": -0.48, "range": "0.72 eV, 234% of their mean size", "signs": "differ"}, "in_rev-vdW-DF2": {"move_off_the_site_Å": 2.35, "height_over_the_clean_face's_outermost_atoms_Å": 1.8, "nearest_neighbours_Å": {"Si": [2.66], "Co": [2.77]}, "bader_charge_e": -0.3, "largest_move_of_a_film_atom_Å": 0.22, "it_and_its_neighbours_Å": "I 0.00 0.00 1.80; Si 1.53 1.09 -0.07; Co -0.73 0.84 -0.74"}}, {"site_under_the_outermost_atoms_Å": 0.9, "outcome": "No minimum was found with the guest on that site. DFT's starts ended 2 with the guest over 2.4 Å from the site."}, {"site_under_the_outermost_atoms_Å": 3.0, "the_guest_lies": "beside or over the vacancy, rather than in it", "formation_energy_eV": {"rev-vdW-DF2": 6.9, "RPBE": 7.6, "BEEF-vdW": 7.4, "r²SCAN+rVV10": 7.83, "range": "0.93 eV, 13% of their mean size", "signs": "agree"}, "in_rev-vdW-DF2": {"move_off_the_site_Å": 0.9, "height_over_the_clean_face's_outermost_atoms_Å": -2.31, "nearest_neighbours_Å": {"Co": [2.39, 2.52, 2.7], "Si": [2.54, 2.74, 2.77, 2.81]}, "bader_charge_e": -0.13, "largest_move_of_a_film_atom_Å": 1.2, "it_and_its_neighbours_Å": "I 0.00 0.00 -2.31; Co 0.64 -1.69 -0.75; Co -1.61 1.92 -2.13; Si 0.74 2.33 -3.00; Co 1.75 0.60 -4.27; Si -2.73 -0.24 -2.13; Si 0.55 -2.64 -2.94; Si 2.68 -0.36 -1.54"}}, {"site_under_the_outermost_atoms_Å": 4.3, "outcome": "No minimum was found with the guest on that site. DFT's starts ended 3 with one of the film's atoms moved by over 1.5 Å."}], "doubts": ["Some of these results are doubtful; see the notes after them."], "notes_on_the_results": {"doubts": ["The clean slab may be a magnet, as its test with spin gave no usable energy.", "The state at 0.1 Å isn't the lowest that was found. A structure with the guest over 2.4 Å from the site lies 0.46 eV lower, in rev-vdW-DF2 on the structures' mesh, and such structures weren't sought for themselves.", "The state at 3.0 Å isn't the lowest that was found. A structure with one of the film's atoms moved by over 1.5 Å lies 5.20 eV lower, in rev-vdW-DF2 on the structures' mesh, and such structures weren't sought for themselves."]}, "run_times": ["rev-vdW-DF2 single points on a crystal at several volumes in VASP, 2 runs (2 to 8 atoms): 432 to 525 s each on 16 vCPUs (AMD EPYC).", "RPBE single points on a crystal at several volumes in VASP, 2 runs (2 to 8 atoms): 76 to 93 s each on 16 vCPUs (AMD EPYC).", "BEEF-vdW single points on a crystal at several volumes in VASP, 2 runs (2 to 8 atoms): 399 to 598 s each on 16 vCPUs (AMD EPYC).", "r²SCAN+rVV10 single points on a crystal at several volumes in VASP, 2 runs (2 to 8 atoms): 214 to 354 s each on 16 vCPUs (AMD EPYC).", "a search with the learned potential PET-MAD, 5 runs (80 atoms): 90 to 187 s each on 16 vCPUs (AMD EPYC, Intel Xeon).", "rev-vdW-DF2 relaxation of a slab in VASP, with the learned potential PET-MAD choosing the steps, 12 runs (80 atoms): 695 to 3,417 s each on 16 vCPUs (AMD EPYC).", "rev-vdW-DF2 single point on a slab in VASP, with Bader's charges by critic2, 3 runs (80 atoms): 552 to 799 s each on 16 vCPUs (AMD EPYC, Intel Xeon).", "RPBE, BEEF-vdW and r²SCAN+rVV10 single points on a slab in VASP, 3 runs (80 atoms): 2,099 to 3,751 s each on 16 vCPUs (AMD EPYC).", "rev-vdW-DF2 test for spin in VASP, 3 runs (80 atoms): 2,610 to 15,040 s each on 16 vCPUs (AMD EPYC, Intel Xeon).", "rev-vdW-DF2 relaxation of a molecule, and its single points in four functionals, in VASP, 2 runs (2 atoms): 132 to 291 s each on 16 vCPUs (AMD EPYC, Intel Xeon)."]}